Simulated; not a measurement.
{"formula": "C8H12N2O2", "space_group": "P2_1/c", "property": "relaxed structure and formation energy", "method": {"name": "r²SCAN+rVV10", "program": "dft", "known_error": "On molecular and organic crystals with hydrogen in our tests, none with a Hubbard U, it put 14 formation energies 0.1 eV per atom below their measured enthalpies, and made volumes 5% too small, on average. Its competing phases and elements may have used any of our builds. Put on one zero, their energies agreed within 0.13 meV per atom in nine of ten, but about one magnetic run in fifty ended in another state."}, "notes": ["The hull is built from a list of measured and predicted phases of these elements, in the same method. Most of those were relaxed by a learned potential and then loosely by DFT, which in a few left the potential's cell as it was.", "The formation energy leaves out zero-point energy, which matters with so much hydrogen.", "The cohesive energy is relative to free atoms, and not to free molecules.", "An organic compound can lie far above the hull and still keep, since its bonds change only over high barriers.", "The groups are judged by their atoms' distances, and leave out bonds to metals.", "A label such as C1 counts that element's sites, in the structure's order.", "The formation energy is relative to graphite, H₂ molecules, O₂ molecules and N₂ molecules.", "Our list of phases has no other structure of this formula, so none was compared.", "In a crystal of molecules, the gap in r²SCAN+rVV10 was typically 35 to 45% narrower than by G₀W₀ in our tests."], "structure": {"cell": {"a": 3.73, "b": 10.102, "c": 10.349, "beta": 97.72}, "sites": [["C", "4e", 0.0988, 0.0364, 0.2471], ["C", "4e", 0.1753, 0.2446, 0.9582], ["C", "4e", 0.3054, 0.0241, 0.3792], ["C", "4e", 0.339, 0.1217, 0.4736], ["H", "4e", 0.0343, 0.6318, 0.2676], ["H", "4e", 0.0035, 0.2333, 0.8655], ["H", "4e", 0.0216, 0.2258, 0.039], ["H", "4e", 0.0997, 0.0435, 0.7678], ["H", "4e", 0.2804, 0.0232, 0.1735], ["H", "4e", 0.3891, 0.1698, 0.9654], ["O", "4e", 0.4369, 0.6876, 0.8186], ["N", "4e", 0.4668, 0.5966, 0.9067]], "relaxed_in": "r²SCAN+rVV10", "before_relaxation": {"source": "a measured one from the Crystallography Open Database", "space_group": "P2_1/c", "cell": {"a": 3.833, "b": 10.291, "c": 10.396, "beta": 98.77}, "sites": [["C", "4e", 0.0981, 0.037, 0.2477], ["C", "4e", 0.1904, 0.248, 0.9574], ["C", "4e", 0.3043, 0.0239, 0.38], ["C", "4e", 0.3452, 0.1196, 0.4735], ["H", "4e", 0.011, 0.6233, 0.2618], ["H", "4e", 0.0393, 0.2417, 0.8726], ["H", "4e", 0.0494, 0.2313, 0.0268], ["H", "4e", 0.0864, 0.0297, 0.7651], ["H", "4e", 0.2555, 0.026, 0.1825], ["H", "4e", 0.3804, 0.1837, 0.9621], ["O", "4e", 0.4215, 0.6852, 0.8194], ["N", "4e", 0.4591, 0.595, 0.9074]]}}, "values": {"formation_energy_eV_per_atom": -0.143, "energy_above_hull_meV_per_atom": 277, "cohesive_energy_eV_per_atom": 4.52, "band_gap_eV": 2.65, "gap_is_direct": false, "least_direct_gap_eV": 2.75, "density_g_per_cm3": 1.45, "volume_Å3_per_atom": 8.05, "magnetic_order": "none", "covalent_groups_of_non_metals_per_formula_unit": {"C8H12N2O2": 1}, "dimensions_of_bonding": 0, "is_polar": false, "nearest_neighbours_Å": {"C–H": 1.09, "O–N": 1.29, "C–N": 1.37}, "neighbours": {"C1 and C2": "3 H at 1.09 Å and 1 C at 1.48 Å", "C3 and C4": "1 N at 1.37 Å and 2 C at 1.38 to 1.48 Å", "H1, H2, H3, H4, H5 and H6": "1 C at 1.09 Å", "O": "1 N at 1.29 Å", "N": "1 O at 1.29 Å and 2 C at 1.37 Å"}, "lowest_mixture_of_other_formulas": [{"formula": "NH3·H2O", "space_group": "Pbca", "share_of_atoms": 0.583, "formation_energy_eV_per_atom": -0.675}, {"formula": "C", "share_of_atoms": 0.312}, {"formula": "CH4", "space_group": "I-43m", "share_of_atoms": 0.104, "formation_energy_eV_per_atom": -0.258, "structure_is_from": "the Materials Project"}], "energy_above_that_mixture_meV_per_atom": 277}, "measured": ["Measured at 120 K: a = 3.833 Å, b = 10.291 Å, c = 10.396 Å and β = 98.77° (Chemical communications (Cambridge, England), 2015; COD 7116255). The relaxed volume is 4.7% smaller. In the measured cell, the relaxed fractional coordinates put every atom but H within 0.07 Å of its measured place, and every H within 0.19 Å. A measured place of H is often rough, above all where it was found with X-rays, which hardly see H and put it too near the atom that it is bonded to.", "Measured: volume 8.44 Å³/atom (120 K, diffraction)."], "notes_on_the_results": {"notes": ["DFT reaches this structure both by itself and after a learned potential has taken the relaxation's first steps. No distortion of lower symmetry was looked for, except any that an order of spins or orbitals brings, so the crystal may be unstable against one.", "The strongest bonds, judged by their lengths, form separate C₈H₁₂O₂N₂ groups, and the shortest contact between those is H–H at 2.22 Å. Between atoms other than H it is C–N at 3.34 Å.", "No moments survive from a start with parallel spins.", "The band gap is indirect, from Γ to the zone-boundary point k = (0.5, 0, 0). The least direct gap lies at Γ. Here k is in the reciprocal axes of the conventional cell."]}, "run_times": {"relaxation_and_ground_state": ["The learned potential PET-MAD, first guess at the structure, which DFT may not use (48 atoms): 38 s on 4 vCPUs (AMD EPYC).", "r²SCAN+rVV10 single point, 2 runs (48 atoms, 24 k-points, spin-polarised): 9 s each on 16 vCPUs (AMD EPYC).", "r²SCAN+rVV10 relaxation, 5 runs (48 atoms): from 7 s (24 k-points, 2 steps) to 22 s (24 k-points, 11 steps) on 16 vCPUs (AMD EPYC), summing to 65 s.", "r²SCAN+rVV10 single point with band energies, 2 runs (48 atoms, 24 k-points): 8 s (bands at 17 k-points) and 15 s (bands at 86 k-points) on 16 vCPUs (AMD EPYC).", "Together these used 31 vCPU-minutes."]}}